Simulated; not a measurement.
{"formula": "YAuAl", "space_group": "Pnma", "property": "orbital make-up of the electronic states", "method": {"name": "r²SCAN, with Löwdin's projections of the states", "program": "our DFT code", "known_error": "In our tests on 61 crystals, our DFT code and VASP agreed within 0.05 eV on a centre and 1 point on a share nine times in ten, but another choice of orbitals often changes a share by 10 to 60% of itself, and typically moves a centre by 0.1 eV, or by 0.3 for an early metal's d and 0.7 for a metal's p."}, "notes": ["Our DFT code projects the states on free atoms' orbitals, made orthogonal by Löwdin's method, and our own script averages over energy, so counts and shares are approximate.", "A shell's centre is the mean energy of the middle 80% of its filled states, over all its element's atoms, and its marks are the means around their 10% and 90% points. Its count includes its share of the bonds, so a formally empty shell has one too.", "Energies are from the Fermi level, and states are counted down to −12 eV, or −17 for Y 4d and Al 3p. A shell may have gaps between its marks, so its centre is a mean and needn't be a level. Weight in a distant band can pull a mark far out, and the centre too.", "Densities of states are of both spins, and are converged to about 5%, except beside narrow peaks and in dips. Those at the Fermi level are averaged over about 0.1 eV, so beside a steep edge they take in its tail.", "The rest of the states lies in shells that aren't named, such as most elements' outer s, or in no orbital, as between the atoms. Most metals' empty p shells aren't projected on, so their neighbours' counts and shares take in part of that weight.", "The d shell of Y is wide enough to take in part of the neighbours' states, so its weight in the filled states and at the Fermi level can be too high.", "These states are calculated without spin–orbit coupling, which would split Au 5d."], "caution": "The crystal's structure or ground state is in some doubt; see the notes after the results.", "structure": {"cell": {"a": 7.199, "b": 4.458, "c": 7.757}, "sites": [["Y", "4c", 0.0072, 0.25, 0.2005], ["Au", "4c", 0.2886, 0.25, 0.9079], ["Al", "4c", 0.1769, 0.25, 0.5798]], "relaxed_in": "r²SCAN", "starting_structure": "a calculated one from the Materials Project"}, "values": {"filled_shells": {"Y 4d": {"electrons_per_atom": 2.1, "centre_eV": -2.44, "lower_mark_eV": -6.3, "upper_mark_eV": -0.3}, "Au 5d": {"electrons_per_atom": 9.5, "centre_eV": -5.41, "lower_mark_eV": -6.2, "upper_mark_eV": -4.5}, "Al 3p": {"electrons_per_atom": 2.5, "centre_eV": -2.65, "lower_mark_eV": -6.3, "upper_mark_eV": -0.4}}, "states_at_the_fermi_level_per_eV_per_atom": 0.51, "mean_states_per_eV_per_atom_in_ranges_from_the_fermi_level": {"−1.5 to 0 eV": 0.59, "−0.3 to 0 eV": 0.5, "0 to 0.3 eV": 0.42, "0 to 1.5 eV": 0.52}, "shares_at_the_fermi_level_percent": {"Y 4d": 52, "Al 3p": 28, "Au 5d": 5, "the rest": 14}, "states_at_the_fermi_level_per_eV_per_atom_of_its_element": {"Y 4d": 0.79, "Au 5d": 0.083, "Al 3p": 0.43}}, "ground_state": {"method": "r²SCAN", "program": "our DFT code", "energy_above_hull_meV_per_atom": 0, "magnetic_order": "none"}, "notes_on_the_results": {"notes": ["Within 1.5 eV of the Fermi level the density of states, per eV and atom and averaged over about 0.1 eV, is highest (0.98) at +0.95 eV. It stays above half of that from +0.73 to +1.28 eV. Within 1.5 eV of the Fermi level it is lowest (0.34) at +0.35 eV.", "The remaining notes are on the crystal's structure and ground state.", "Learned potentials relaxed some other structures of this formula and put them higher, and DFT didn't calculate them, so one may still be lower."]}, "run_times": {"this_property": ["Our DFT code, r²SCAN single point with density of states (12 atoms, 200 k-points, 1,215-point k-mesh for the density of states): 32 s on 16 vCPUs (AMD EPYC)."]}}